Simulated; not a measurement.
{"fragment": "SiBrCl2", "formula": "SiBrCl2", "face": "tetragonal MoSi₂(112)", "about": "Part of a network of reactions for the thermal atomic layer deposition of MoSi2 on itself. The slab was cut from the crystal at rev-vdW-DF2's lattice (a = 3.215, c = 7.867 Å), and is 8.3 Å thick, with its lowest 57% of atoms held and Si outermost. In rev-vdW-DF2 it had the lowest surface energy of 19 endings of 9 low-index faces that aren't polar, each in its smallest cell, at chemical potentials midway between those of the film's equilibria with its two neighbouring solids. In rev-vdW-DF2's tests of this slab with Cl, CO and an adatom, a finer k-mesh than the energies' moved an energy of adsorption by up to 0.02 eV (1.8%), a wider cell (where the site was the same) by 0.03 eV (2.3%), and more held layers by 0.09 eV (7.4%), where the percentages are of those energies' mean size. Its outer atoms shift off their symmetric places, in patterns that lie within 0.02 eV a cell of one another. The film is taken to be this form of the crystal, though it may grow in another, or be amorphous.", "method": "Plane-wave PAW DFT. rev-vdW-DF2 made the structures and vibrations, from starts that learned potentials proposed, and r²SCAN+rVV10, optB88-vdW and RPBE are single points on those structures. optB88-vdW is close kin to rev-vdW-DF2, so their agreement shows little, and RPBE has no dispersion, so it binds large fragments too weakly. A star marks what is adsorbed. Each fragment is alone in its cell on a clean face, where a film that grows is crowded and rough. Energies are electronic, with no zero-point energy unless they say so. The slab is Mo24Si60, with its lowest 48 atoms held, in a cell of 1.24 nm² by 25 Å, with a dipole correction. Its k-mesh is 2×2 shifted for structures and 3×3 for energies, which are extrapolated from a Gaussian smearing of 0.2 eV. Each energy had a search for lower electronic states. rev-vdW-DF2's also tested for a magnet, and the other methods have spin only where it found one. Free molecules and solids were relaxed in rev-vdW-DF2 too, in cells and meshes of their own, and each method has one cutoff for them and the slab. Atoms count as bonded within 1.22 times the sum of their covalent radii plus 0.1 Å, and hollows of different stacking aren't told apart. Wavenumbers are with the slab held still, so by the reduced mass the stretch of a bond to one of its atoms is too low, by up to about half where that atom is much the lighter.", "search": "The learned potential PET-MAD relaxed 112 starts, which were made by docking it at random sites. It then tried 64 changes to the lowest. Another learned potential relaxed 144 more starts. DFT relaxed 5 of the proposed structures.", "known_errors": ["Against 9 binding energies of H, O and small molecules on Ru, Rh and Ir, derived from measurements, the mean absolute error was 0.33 eV (29% of the mean size) in rev-vdW-DF2, 0.49 (43%) in r²SCAN+rVV10, 0.33 (29%) in optB88-vdW and 0.29 (25%) in RPBE. In rev-vdW-DF2, all of them were too strong. RPBE's error is mostly that of NH₃ and two alkanes, which it binds too weakly or not at all. In rev-vdW-DF2, 7 differences between them of over 0.2 eV (0.61 on average) were 25% off, and 100% had the right sign. So rev-vdW-DF2 missed our pass mark (0.2 eV and 25%, with differences under 50% off and 85% right in sign). Trends between faces are barely tested. No measured case had a halogen, a precursor or a large ligand, or was on Mo or a compound.", "A random 75 early fragments were searched again, about three times as hard and from another seed. In rev-vdW-DF2 that found a state over 0.1 eV lower (3% of a mean formation energy) in 6 of them, by at most 0.8 eV. The larger ones among them had had about 50 to 65 starts on PET-MAD, where later ones have 112."], "first_starts_that_became_something_else_on_PET-MAD": {"SiBrCl* + Cl*": 17, "SiCl2* + Br*": 6, "SiCl* + Br* + Cl*": 2, "SiBr* + 2 Cl*": 1}, "formation_energy_eV": {"reaction": "2 HCl(g) + SiH4(g) + HBr(g) → SiBrCl2* + 3.5 H2(g)", "rev-vdW-DF2": -3.54, "r²SCAN+rVV10": -3.7, "optB88-vdW": -3.69, "RPBE": -2.61, "range": "1.09 eV, 32% of their mean size (0.16 eV without RPBE)", "signs": "agree"}, "in_rev-vdW-DF2": {"bonded": "Si to 1 Si", "bonds_to_the_slab_Å": {"Si2–Si(s)": [2.34]}, "own_bonds_Å": {"Cl1–Si2": 2.07, "Si2–Cl3": 2.07, "Si2–Br4": 2.25}, "bader_charge_e": -0.3, "bader_charges_e": {"Cl1": -0.73, "Si2": 1.81, "Cl3": -0.73, "Br4": -0.65}, "work_function_eV": {"clean": 4.58, "with_it": 5.01}, "largest_move_of_a_slab_atom_Å": 0.09, "wavenumbers_cm-1": "11 17 22 66 88 100 146 149 248 419 502 533", "poses_and_their_eV_above_it_on_the_structures_mesh": [["Si to 1 Si", 0.0], ["Cl to 1 Si; Si to 1 Mo and 1 Si; Br to 1 Si", 0.19]], "structure_Å": "Cl1 0.00 0.00 3.07; Si2 -1.97 0.08 2.42; Cl3 -3.00 -1.42 3.40; Br4 -2.83 2.06 3.06; Si(s) -2.02 -0.07 0.09"}, "run_times": ["a search for a fragment's poses with the learned potential PET-MAD (88 atoms): 619 s on 16 vCPUs (AMD EPYC).", "relaxations with a learned potential, and not DFT (88 atoms): 9 s on one shared H100.", "rev-vdW-DF2 relaxation of a slab, 6 runs (84 to 88 atoms): 23 to 147 s each on 16 vCPUs (AMD EPYC).", "rev-vdW-DF2 single point on a slab, with a search for lower electronic states, 3 runs (84 to 88 atoms): 16 to 300 s each on 16 vCPUs (AMD EPYC).", "r²SCAN+rVV10 single point on a slab, with a search for lower electronic states, 2 runs (84 to 88 atoms): 92 to 132 s each on 16 vCPUs (AMD EPYC).", "optB88-vdW single point on a slab, with a search for lower electronic states, 2 runs (84 to 88 atoms): 29 to 39 s each on 16 vCPUs (AMD EPYC).", "RPBE single point on a slab, with a search for lower electronic states, 2 runs (84 to 88 atoms): 41 to 44 s each on 16 vCPUs (AMD EPYC).", "rev-vdW-DF2 force constants of an adsorbate by finite differences in the DFT code (88 atoms): 400 s on 16 vCPUs (AMD EPYC)."]}